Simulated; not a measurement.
{"material": "amorphous Hf₃₅Lu₃₄Zr₃₁ oxide", "nominal_atomic_percent": {"Hf": 12.37, "Lu": 12.01, "O": 64.66, "Zr": 10.95}, "how_its_cells_were_made": "The learned potential PET-MAD-S 1.6 cooled 6 melts of about 100 atoms (starting temperature 4300 to 4500 K) at 96 to 300 K/ps, with its pressure corrected to DFT's, to 45% of their starting temperature, and then to 300 K in a few ps. VASP, in r²SCAN+rVV10 without spin, then relaxed each glass's atoms and volume at 0 K. Springs kept the hot anions from pairing. So fast a quench leaves more disorder than a real glass has, and the composition may really crystallise or unmix.", "cells": 5, "density": {"method": "The volume that VASP's r²SCAN+rVV10 gave after the learned potential's quench.", "known_error": "It was 4% from the measured density (root mean square) in 45 oxide glasses and dense films.", "g_per_cm3": 8.16}, "thermal_conductivity": {"method": "Calculated by the harmonic theory of Allen and Feldman, in r²SCAN+rVV10 without spin, by our plane-wave PAW DFT code. That relaxed each cell's atoms again at its volume, to 0.003 eV/Å, and found its force constants by perturbation theory, at 500 eV and Γ. They were interpolated to 4×4×4 wavevectors, with the long-ranged forces of the Born charges. A mode's diffusivity sums its couplings to the others by the heat flux, and we gave that sum's delta function a Gaussian's standard deviation of 1.1 meV, which is four spacings of the lower half of the modes. The modes have Bose–Einstein statistics, and the structure is frozen at every temperature. Anharmonicity, the long free paths of sound waves, any electrons' heat and a film's interfaces are left out.", "known_error": "It usually reads low, and it failed its check on films. For about 55 bulk oxide glasses at room temperature, it gave a median 0.8 of the measured value, and 0.65 to 1.1 for eight in ten. About a quarter of those were measured as diffusivities, which we multiplied by our own heat capacities. For 19 oxide and nitride films the median was 0.8 too, but that range was 0.5 to 1.6, and it predicted the changes between one laboratory's films no better than assuming none. In–Zn and In–Ga–Zn oxides read 0.45 to 0.75, and no oxide of Hf or Zr could be checked. Other temperatures are nearly unchecked, and the cold values can be much lower still, as Si₃N₄'s was at 100 K.", "numerical_tests": "In tests on three to fourteen oxide cells each, other k-points, a higher cutoff or HSE06 moved the value at 300 K by under 2%. Twice the atoms moved Al₂O₃'s by 2%, and SiO₂'s by −1 ± 8%. VASP's force constants, with our own sum, agreed within 3% in two cells.", "cautions": ["Some of these results are doubtful; see the notes after them."], "at_300_k_w_per_m_k": 0.812, "its_standard_error_over_the_cells": 0.01, "by_cell_at_300_k_w_per_m_k": {"1": 0.811, "2": 0.847, "3": 0.835, "4": 0.799, "5": 0.768}, "thermal_diffusivity_at_300_k_mm2_per_s": 0.327, "by_temperature_w_per_m_k": {"100 K": 0.4, "150 K": 0.555, "200 K": 0.671, "250 K": 0.754, "300 K": 0.812, "400 K": 0.883, "500 K": 0.922, "600 K": 0.945}, "notes_on_the_results": {"cautions": ["In cell 5, the Bragg reflections are near or over our limit for a glass, so there may be some crystalline order."]}}, "minimum_thermal_conductivity": {"method": "Cahill and Pohl's formula, for comparison, with the speeds of sound from Voigt's averages of VASP's r²SCAN+rVV10 elastic constants. For those a learned potential proposed how the ions follow a strain.", "known_error": "For about 75 oxides and nitrides, the value at 300 K was a median 1.0 times the measured one, and 0.7 to 1.6 for eight in ten. Such cells' Young's moduli average about a fifth under the measured ones, so the speeds are probably a tenth low.", "longitudinal_and_transverse_speeds_km_per_s": [4.98, 2.64], "at_300_k_w_per_m_k": 0.93, "at_high_temperature_w_per_m_k": 1.0}, "thermodynamics": {"method": "Our harmonic sums over the same r²SCAN+rVV10 modes of our DFT code, at constant volume.", "known_error": "They weren't checked against measurements. They leave out anharmonicity, expansion, the glass transition and the configurational entropy.", "heat_capacity_j_per_g_k": {"100 K": 0.13, "150 K": 0.193, "200 K": 0.243, "250 K": 0.279, "300 K": 0.305, "400 K": 0.337, "500 K": 0.355, "600 K": 0.366}, "vibrational_entropy_at_300_k_j_per_k_and_mole_of_atoms": 20.8, "zero_point_energy_mev_per_atom": 64.6}, "vibrations": {"method": "Our sums over the same harmonic r²SCAN+rVV10 modes and Allen–Feldman diffusivities of our DFT code, with the cells pooled. A participation ratio is 1 where all atoms share a mode's energy equally.", "known_error": "They weren't checked against measurements. In four cells of various glasses, VASP's wavenumbers agreed within about 5 cm⁻¹ (root mean square). So small a cell describes the lowest band poorly, and overstates a localised mode's participation ratio.", "columns": ["per cent of the modes", "their mean diffusivity in mm²/s", "per cent of the conductivity at 300 K", "their mean participation ratio at Γ", "per cent of the infrared intensity at Γ, by the Born charges of every cell"], "by_wavenumber_per_cm": {"0 to 50": [1.7, 0.849, 5.6, 0.17, 0.1], "50 to 100": [8.7, 0.44, 14.9, 0.22, 0.8], "100 to 150": [10.7, 0.376, 15.4, 0.26, 1.6], "150 to 200": [9.0, 0.33, 11.1, 0.33, 3.4], "200 to 250": [8.0, 0.255, 7.3, 0.36, 7.4], "250 to 300": [7.7, 0.268, 7.1, 0.36, 14.0], "300 to 350": [7.3, 0.289, 6.8, 0.34, 15.6], "350 to 400": [7.3, 0.315, 7.0, 0.34, 15.9], "400 to 450": [7.5, 0.318, 6.8, 0.34, 14.3], "450 to 500": [7.4, 0.296, 5.7, 0.34, 9.0], "500 to 550": [6.6, 0.275, 4.3, 0.31, 6.7], "550 to 600": [5.6, 0.273, 3.3, 0.29, 4.9], "600 to 650": [3.7, 0.253, 1.8, 0.27, 2.6], "650 to 700": [3.6, 0.252, 1.6, 0.24, 1.7], "700 to 750": [3.2, 0.199, 1.0, 0.19, 1.1], "750 to 800": [1.8, 0.083, 0.2, 0.11, 0.7], "800 to 850": [0.3, 0.025, 0.0, 0.05, 0.1]}}, "dielectric_response": {"method": "Perturbation theory in r²SCAN+rVV10 by our DFT code, on a shifted 2×2×2 mesh, with the ions' part from the harmonic modes at Γ. One soft mode can dominate that part in a cell, so these are medians over every cell.", "known_error": "These weren't themselves checked against measurements. In 356 oxide cells both constants were a median 2% above those of a method in VASP, whose static constant erred by about 25% against measured oxides. That one was 1.6 to 1.8 times too high for five of nine films with much La or Zr, and only 0.4 to 0.6 of the four highest measured constants, those of Nb₂O₅, SrTa₂O₆, LaLuO₃ and a bismuth borate.", "electronic_dielectric_constant": 4.3, "static_dielectric_constant": 19.6, "mean_born_charges_e": {"Hf": 4.94, "Lu": 3.76, "O": -2.49, "Zr": 5.02}}, "notes_on_the_results": {"remarks": ["1 of the 6 melts showed Bragg peaks at first, and ended amorphous only when cooled again, faster.", "One melt gave no relaxation. The relaxation stalled."]}, "run_times": ["r²SCAN+rVV10 relaxation, perturbation theory with a field and Allen–Feldman sums in our DFT code, 5 runs (99 to 102 atoms): 791 to 919 s each on 16 vCPUs (AMD EPYC)."]}